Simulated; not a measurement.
{"formula": "Cs2K4Cu2O5", "space_group": "C2", "property": "Bader charges", "method": {"name": "r²SCAN+U (U = 3 eV on Cu), with Bader's analysis of the density", "program": "our DFT code", "known_error": "In our tests on over 100 crystals, our DFT code's and VASP's mean charges of an element differed by 0.01 e in the median, and by about 0.3 e at most, in perchlorates, where our DFT code's match a calculation with all the electrons."}, "notes": ["Sites are numbered by element in the order of the structure's list, and are given only where an element's atoms differ by 0.05 e or more.", "A Bader charge is not an oxidation state: in a salt it's usually smaller, and in an alloy it also counts how the atoms share the space.", "Our own script averages the atoms' charges, and gives any maximum of the density on a bond between two like atoms of a non-metal or metalloid to those atoms.", "The remaining notes are on the crystal's structure and ground state.", "In our tests on ten oxides and oxychlorides of divalent Cu, the gap in r²SCAN with a U missed measured ones by 0.4 eV on average, and was from 1.0 too narrow to 0.4 too wide.", "r²SCAN+U can choose the wrong magnetic order, or give one to a crystal that really has none.", "With a U, an order of the d orbitals can distort a crystal far more than it really does."], "structure": {"cell": {"a": 6.961, "b": 11.302, "c": 6.816, "beta": 90.29}, "sites": [["Cs", "4c", 0.1681, 0, 0.2983], ["K", "2a", 0, 0.2672, 0], ["K", "2a", 0, 0.7374, 0], ["K", "2b", 0, 0.2788, 0.5], ["K", "2b", 0, 0.7156, 0.5], ["Cu", "4c", 0.1973, 0.4988, 0.1901], ["O", "2a", 0, 0.5093, 0], ["O", "4c", 0.2029, 0.8586, 0.7177], ["O", "4c", 0.2069, 0.1461, 0.7346]], "relaxed_in": "r²SCAN+U (U = 3 eV on Cu)", "starting_structure": "a calculated one from the Open Quantum Materials Database"}, "values": {"mean_charges_e": {"Cs": 0.78, "K": 0.8, "Cu": 0.87, "O": -1.3}, "charges_of_unlike_sites_e": {"O1": -1.26, "O2": -1.31, "O3": -1.32}, "mean_basin_volumes_Å3": {"Cs": 34.9, "K": 19.7, "Cu": 15.2, "O": 17.9}}, "ground_state": {"method": "r²SCAN+U", "program": "our DFT code", "energy_above_hull_meV_per_atom": 24, "magnetic_order": "antiferromagnetic"}, "notes_on_the_results": {"notes": ["The remaining notes are on the crystal's structure and ground state.", "The crystal's relaxation began in space group C2/m with 13 atoms in the primitive cell, and didn't keep that symmetry."]}, "run_times": {"this_property": ["Our DFT code, r²SCAN+U single point with Bader charges (26 atoms, 90 k-points, spin-polarised): 3.0 min on 16 vCPUs (Intel Xeon)."]}}